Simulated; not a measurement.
{"formula": "Fe4Rh3Pt", "space_group": "Pmma", "property": "magnetic ground state among collinear orders", "method": {"name": "r²SCAN", "program": "dft", "known_error": "On metals of V to Ni other than oxides and halides in our tests, it told rightly whether a magnet has a net moment or is an antiferromagnet in 82 of 96, made strong magnets' net moments 14% too large on average, and gave moments to 13 of 22 that have no magnetic order. Its competing phases and elements may have used any of our builds. Put on one zero, their energies agreed within 0.13 meV per atom in nine of ten, but about one magnetic run in fifty ended in another state."}, "notes": ["The moments are spins alone, and a site's is that within a sphere whose radius is about 0.4 of its atom's shortest bond.", "A label such as Fe1 counts that element's sites, in the structure's order.", "The values with spin–orbit coupling rest on a further run, with no atom moved and the spins started along c. All the others leave it out.", "Moments that are too large can reverse the polarisation's sign, as they do in iron.", "r²SCAN puts the magnetic metals Cr, Fe and Co too low in energy beside many of their compounds, so one that has been made can seem unstable, most of all where that element is among its competing phases.", "In our tests r²SCAN made most magnetic metals' net moments too large, a few by over half. A weak moment can be several times too large, and even a large one may not be real.", "The magnetic orders were compared without spin–orbit coupling, which is strong on Rh, and can change which is lowest."], "caution": "Some of these results are doubtful; see the notes after them.", "values": {"magnetic_order": "ferromagnetic", "kind_of_order_is_decided_in_this_method": true, "net_moment_μB_per_formula_unit": 16.64, "magnetisation_T": 1.78, "site_moments_μB": {"Fe1": 3.36, "Fe2": 3.39, "Rh1": 1.06, "Rh2": 1.09, "Rh3": 0.98, "Pt": 0.48}, "spin_polarisation_at_fermi_level_percent": -75, "with_spin_orbit": {"sizes_of_spin_moments_μB": {"Fe": 3.41, "Rh": {"from": 1.01, "to": 1.12}, "Pt": 0.5}, "net_spin_moment_μB_per_formula_unit": 16.93}, "without_it_on_the_same_k_points": {"sizes_of_spin_moments_μB": {"Fe": 3.41, "Rh": {"from": 1.02, "to": 1.12}, "Pt": 0.5}, "net_spin_moment_μB_per_formula_unit": 16.99}, "list_of_orders": [{"order": "parallel spins", "energy_meV_per_magnetic_atom": 0}, {"order": "spins opposed in all of the Fe2–Fe2 pairs at 2.89 Å, all of the Fe1–Fe1 pairs at 2.92 Å and none of the Fe1–Fe2 pairs at 2.92 Å", "energy_meV_per_magnetic_atom": 16.4}, {"order": "spins opposed in all of the Fe2–Fe2 pairs at 2.89 Å, all of the Fe1–Fe1 pairs at 2.92 Å and all of the Fe1–Fe2 pairs at 2.92 Å", "energy_meV_per_magnetic_atom": 19.9}]}, "structure": {"cell": {"a": 8.595, "b": 5.835, "c": 4.334}, "sites": [["Fe", "4g", 0, 0.2497, 0], ["Fe", "4k", 0.25, 0.2476, 0.4567], ["Rh", "2c", 0, 0, 0.5], ["Rh", "2e", 0.25, 0, 0.9651], ["Rh", "2f", 0.25, 0.5, 0.9468], ["Pt", "2d", 0, 0.5, 0.5]], "relaxed_in": "r²SCAN", "starting_structure": "a calculated one from the Alexandria database"}, "ground_state": {"method": "r²SCAN", "program": "dft", "energy_above_hull_meV_per_atom": 45}, "notes_on_the_results": {"notes": ["By their coarse meshes of k-points, the list's energies can be several meV off.", "The polarisation is averaged over about 0.1 eV, and is negative since it favours the minority spin.", "This is the lowest state found from 34 collinear starts. The list's distances and energies, per Fe, are from rougher runs with fewer k-points, on the structure relaxed from parallel spins. With the two compared states relaxed and with the full k-points, the best other state lies 4.3 meV per Fe higher. The list leaves out further states, from +38 up.", "The best other state, which lay at +16.4 meV per Fe in the rougher runs, has relaxed into a structure that differs from the ground state's by a strain of up to 1.9% and shifts of up to 0.09 Å. A start with parallel spins that is relaxed from there reaches no clearly lower form."]}}